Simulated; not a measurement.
{"step": "MoO2Cl* → MoOCl* + O*", "face": "β-Mo₂N(001)", "about": "Part of a network of reactions for the thermal atomic layer deposition of Mo2N on itself. The slab was cut from the crystal at rev-vdW-DF2's lattice (a = 4.244, c = 7.987 Å), and is 10.3 Å thick, with its lowest 67% of atoms held and Mo and N outermost. In rev-vdW-DF2 it had the lowest surface energy of 12 endings with the film's own formula, of 8 low-index faces that aren't polar, each in its smallest cell. In rev-vdW-DF2's tests of this slab with Cl, CO and an adatom, a finer k-mesh than the energies' moved an energy of adsorption by up to 0.03 eV (1.3%), a wider cell (where the site was the same) by 0.01 eV (0.4%), and more held layers by 0.01 eV (0.6%), where the percentages are of those energies' mean size. In rev-vdW-DF2 3.5% of the bulk crystal's phonon modes are imaginary, down to 125i cm⁻¹, so it may distort, though this slab didn't. By that functional's static energies this ending would take up more N wherever the film is stable, so a lone fragment here binds to a face that would probably be partly covered. Vibrations are taken on a rigid slab, so by the reduced mass the stretch of a bond to one of its N, other than H's, can be a quarter or more too low. The film is taken to be this form of the crystal, though it may grow in another, or be amorphous.", "method": "Plane-wave PAW DFT in our DFT code. rev-vdW-DF2 made the structures and vibrations, from starts that learned potentials proposed, and r²SCAN+rVV10, optB88-vdW and RPBE are single points on those structures. optB88-vdW is close kin to rev-vdW-DF2, so their agreement shows little, and RPBE has no dispersion, so it binds large fragments too weakly. A star marks what is adsorbed. Each fragment is alone in its cell on a clean face, where a film that grows is crowded and rough. Energies are electronic, with no zero-point energy unless they say so. The slab is Mo72N36, with its lowest 72 atoms held, in a cell of 1.08 nm² by 27.5 Å, with a dipole correction. Its k-mesh is 2×2 shifted for structures and 3×3 shifted for energies, which are extrapolated from a Gaussian smearing of 0.2 eV. Each energy had a search for lower electronic states. rev-vdW-DF2's also tested for a magnet, and the other methods have spin only where it found one. Wavenumbers are with the slab held still, so by the reduced mass the stretch of a bond to one of its atoms is too low, by up to about half where that atom is much the lighter. Reactants and products are each at their lowest found, and apart, from runs that aren't among those timed here. Atoms count as bonded within 1.22 times the sum of their covalent radii plus 0.1 Å, and hollows of different stacking aren't told apart.", "search": "The learned potential PET-MAD began 18 scans and 40 guesses with the bonds half made, and refined the lowest, which it also tried at 24 other places. Another learned potential climbed from 32 copies of the lowest tops. DFT tried 3 of the lowest paths, and a lower one may exist. Moves between sites and conformers are taken to be faster than the step. One calculator jumped between all these structures, which is the likely cause of any warning on its trajectory's energy.", "known_errors": ["Against 15 barriers of small molecules on Ru, Rh, Ir and NiAl, derived from measurements (three are those of functionals that match molecular beams, one of them RPBE), the mean absolute error was 0.41 eV (46% of the mean size) in rev-vdW-DF2, 0.50 (55%) in r²SCAN+rVV10, 0.35 (39%) in optB88-vdW and 0.16 (18%) in RPBE. On average rev-vdW-DF2 put the 7 from the gas 0.56 eV (77%) too low, the 5 splittings on the surface 0.29 eV (31%) too low and the 3 recombinations 0.28 eV (22%) too high. In rev-vdW-DF2, 29 differences between them of over 0.2 eV (0.87 on average) were 58% off, and 86% had the right sign. So rev-vdW-DF2 missed our pass mark (0.2 eV and 25%, with differences under 50% off and 85% right in sign). RPBE met it. Trends between faces are barely tested. No measured case had a halogen, a precursor or a large ligand, or was on Mo or a silicide.", "In all 26 whole reactions that were checked against tabulated enthalpies (of metal halides, carbonyls and RuO₄), all four methods put the way from the gaseous precursor to the film too far uphill, by a mean 1.6 to 1.9 eV a molecule (47% to 57% of the mean size). Their spread doesn't show this error, and how it's shared among the steps is unknown.", "A random 162 steps were searched again on PET-MAD alone, about three times as hard and from another seed. In rev-vdW-DF2 its top was over 0.1 eV lower (about 14% of a typical barrier) in 24, and that much higher in 11. Only 10 of the lower ones were converged saddles that lead to the products, and those were at most 0.5 eV lower.", "As a test of the program alone, VASP made r²SCAN+rVV10 single points on the same structures for 1099 steps of smaller fragments without spin. Its barriers differed from our DFT code's by a mean 0.004 eV (0.6% of their mean size), and by at most 0.03."], "outcome": "The top is a saddle that was converged on DFT's forces, with a negative curvature along its mode. DFT relaxations from its two sides gave the structures before and after it. Those could stop at 0.05 eV/Å, so either may be a shelf and no true minimum.", "top_above_the_reactants_eV": {"rev-vdW-DF2": 0.97, "r²SCAN+rVV10": 0.94, "optB88-vdW": 0.94, "RPBE": 1.0, "range": "0.06 eV, 6% of their mean size (0.03 eV without RPBE)"}, "reaction_energy_eV": {"rev-vdW-DF2": 0.23, "r²SCAN+rVV10": 0.26, "optB88-vdW": 0.24, "RPBE": 0.4, "range": "0.17 eV, 60% of their mean size (0.03 eV without RPBE)", "signs": "agree"}, "rates": {"about": "By transition-state theory, at kT/h over the highest in free energy of the top and the two sides, with no tunnelling, diffusion or count of equivalent paths. Where two fragments meet, a constant is per site, and is to be multiplied by both coverages. The adsorbate's atoms vibrate harmonically on a rigid slab, with imaginary modes and those under 50 cm⁻¹ raised to that, which understates the entropy of what is loosely bound.", "°C": [200, 300, 400], "forward": {"rev-vdW-DF2_zero_point_change_to_the_top_eV": -0.03, "rev-vdW-DF2_prefactor_over_the_top_at_300_°C_per_s": "6.9e+12", "log10_rate_constant_per_s": {"rev-vdW-DF2": [2.8, 4.6, 5.8], "r²SCAN+rVV10": [3.1, 4.8, 6.0], "optB88-vdW": [3.0, 4.8, 6.0], "RPBE": [2.4, 4.3, 5.6], "range": [0.7, 0.5, 0.4], "range_without_RPBE": [0.3, 0.2, 0.2]}}, "backward": {"rev-vdW-DF2_zero_point_change_to_the_top_eV": 0.0, "rev-vdW-DF2_prefactor_over_the_top_at_300_°C_per_s": "5.7e+12", "log10_rate_constant_per_s": {"rev-vdW-DF2": [4.9, 6.3, 7.3], "r²SCAN+rVV10": [5.6, 6.8, 7.7], "optB88-vdW": [5.3, 6.6, 7.5], "RPBE": [6.4, 7.5, 8.3], "range": [1.5, 1.2, 1.0], "range_without_RPBE": [0.7, 0.5, 0.4]}}}, "in_rev-vdW-DF2": {"apart": {"MoO2Cl*": "Mo to 4 Mo; Cl to 1 Mo; O to 1 Mo (×2)", "MoOCl*": "Mo to 4 Mo; Cl to 1 Mo; O to 1 Mo", "O*": "O to 3 Mo"}, "along_the_path": {"before": {"eV_against_the_top_on_the_structures_mesh": -0.87, "parting_Mo1–O3_Å": 1.82, "bonded": "Mo to 4 Mo; Cl to 1 Mo; O to 1 Mo (×2)"}, "top": {"eV_against_the_top_on_the_structures_mesh": 0.0, "parting_Mo1–O3_Å": 3.24, "bonded": "Mo to 4 Mo; Cl to 1 Mo; O to 1 Mo (×2)"}, "after": {"eV_against_the_top_on_the_structures_mesh": -0.59, "parting_Mo1–O3_Å": 4.76, "bonded": "Mo to 4 Mo; Cl to 1 Mo; O to 2 Mo; O to 1 Mo"}}, "at_the_top": {"bonds_to_the_slab_Å": {"Mo1–Mo(s)": [2.51, 2.75, 2.78, 2.85], "Cl2–Mo(s)": [2.52], "O3–Mo(s)": [1.75], "O4–Mo(s)": [2.02]}, "own_bonds_Å": {"Mo1–Cl2": 2.4, "Mo1–O4": 1.82}, "bader_charge_e": -1.55, "bader_charges_e": {"Mo1": 0.85, "Cl2": -0.58, "O3": -0.87, "O4": -0.95}, "work_function_eV": {"clean": 4.15, "with_it": 4.49}, "d_band_centre_of_the_bonded_atoms_when_clean_eV": -0.3, "largest_move_of_a_slab_atom_Å": 0.3, "wavenumbers_cm-1": "36i 104 115 128 174 183 188 260 316 413 720 751", "structure_Å": "Mo1 0.00 0.00 1.51; Cl2 1.74 1.49 2.21; O3 2.53 -2.03 1.50; O4 -1.23 -1.32 1.71; Mo(s) 1.67 1.43 -0.31; Mo(s) -1.38 -1.55 -0.29; Mo(s) 1.68 -1.63 0.02; Mo(s) -1.23 1.37 -0.20"}}, "run_times": ["a search for a fragment's poses with the learned potential PET-MAD (112 atoms): 1,135 s on 16 vCPUs (AMD EPYC).", "a search for a step's saddles with the learned potential PET-MAD (112 atoms): 1,519 s on 16 vCPUs (Intel Xeon).", "rev-vdW-DF2 search for a saddle and its ends in our DFT code, with the learned potential PET-MAD choosing the steps, 2 runs (112 atoms): 723 to 2,825 s each on 16 vCPUs (AMD EPYC, Intel Xeon).", "rev-vdW-DF2 relaxation of a slab in our DFT code (108 atoms): 56 s on 16 vCPUs (AMD EPYC).", "rev-vdW-DF2 single point on a slab in our DFT code, with a search for lower electronic states, 3 runs (108 to 112 atoms): 31 to 1,487 s each on 16 vCPUs (AMD EPYC, Intel Xeon).", "r²SCAN+rVV10 single point on a slab in our DFT code, with a search for lower electronic states, 2 runs (108 to 112 atoms): 227 to 516 s each on 16 vCPUs (AMD EPYC, Intel Xeon).", "optB88-vdW single point on a slab in our DFT code, with a search for lower electronic states, 2 runs (108 to 112 atoms): 95 to 244 s each on 16 vCPUs (Intel Xeon).", "RPBE single point on a slab in our DFT code, with a search for lower electronic states, 2 runs (108 to 112 atoms): 122 to 134 s each on 16 vCPUs (AMD EPYC, Intel Xeon).", "searches for saddles and their ends with a learned potential, and not DFT (112 atoms): 20 s on one shared H100.", "rev-vdW-DF2 force constants of an adsorbate by finite differences in our DFT code (112 atoms): 348 s on 16 vCPUs (AMD EPYC)."]}